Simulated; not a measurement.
{"formula": "BaAuF6", "space_group": "P-1", "property": "electric field gradients and quadrupole couplings", "method": {"name": "r²SCAN", "program": "dft", "known_error": "These runs use the DFT code's usual PAW data, as the ground state did."}, "notes": ["The gradients are for atoms at rest. Vzz is the tensor's principal value of largest size. A coupling is the size of eQVzz/h, for the isotope's tabulated quadrupole moment Q (Stone, IAEA, INDC(NDS)-0833, 2021). A site's number counts its element's sites in the structure's order.", "Spin–orbit coupling is left out, which can move the gradients at and beside Au. In our tests it moved some heavy elements' by next to nothing, and Bi's in Bi₂Se₃ by over half.", "The gradients are those of the magnetic state, whose order, uneven filling of the orbitals or slight distortion can give a site a gradient or an asymmetry that the structure's symmetry forbids. Where it makes a site's atoms differ, the largest is given. An NQR line leaves out the hyperfine field of that order, which would split it.", "The remaining notes are on the crystal's structure and ground state.", "r²SCAN can choose the wrong magnetic order, or give one to a crystal that really has none."], "caution": "The crystal's structure or ground state is in some doubt; see the notes after the results.", "values": {"sites": {"Ba": {"Vzz_1e21_V_per_m2": -9.37, "asymmetry": 0.4, "isotope": "137Ba", "quadrupole_coupling_size_MHz": 53.5, "highest_NQR_line_MHz": 27.4}, "Au": {"Vzz_1e21_V_per_m2": -24.7, "asymmetry": 0.12, "Vzz_axis": "towards a neighbouring F", "isotope": "197Au", "quadrupole_coupling_size_MHz": 327, "highest_NQR_line_MHz": 164}, "F1": {"Vzz_1e21_V_per_m2": 24.1, "asymmetry": 0.14}, "F2": {"Vzz_1e21_V_per_m2": 24.1, "asymmetry": 0.13}, "F3": {"Vzz_1e21_V_per_m2": 15.5, "asymmetry": 0.2}}}, "structure": {"cell": {"a": 4.682, "b": 5.036, "c": 5.121, "alpha": 95.9, "beta": 98.36, "gamma": 98.04}, "sites": [["Ba", "1a", 0, 0, 0], ["Au", "1h", 0.5, 0.5, 0.5], ["F", "2i", 0.1544, 0.5599, 0.2688], ["F", "2i", 0.269, 0.1653, 0.5564], ["F", "2i", 0.4367, 0.7462, 0.851]], "relaxed_in": "r²SCAN", "starting_structure": "a calculated one from the Open Quantum Materials Database"}, "ground_state": {"method": "r²SCAN", "program": "dft", "energy_above_hull_meV_per_atom": 22, "magnetic_order": "antiferromagnetic"}, "notes_on_the_results": {"notes": ["By Löwdin's projections in the DFT code, Au's d orbitals hold 8.54 electrons, and dxy + dx²−y² − (dxz + dyz)/2 − dz² is −0.48, with z along the axis of Vzz. These counts move charge from anions to cations, so they compare only between sites with like neighbours, and to about 0.03 electron. A positive imbalance makes Vzz more positive, but uneven p orbitals, which aren't counted, often outweigh it.", "The gradient at Au is less sure than the known error says. Those of linear gold(I) were 11 to 38% too small, and those of square-planar gold(III) up to 1.9 mm/s off, most of all where the measured one is near zero.", "The remaining notes are on the crystal's structure and ground state.", "Without a U, the gap in r²SCAN of a compound with moments on an open d shell can be several times too narrow."]}, "run_times": {"this_property": ["r²SCAN single point with electric field gradients (16 atoms, 180 k-points, spin-polarised): 24 s on 16 vCPUs (Intel Xeon).", "r²SCAN single point (16 atoms, 180 k-points, spin-polarised): 52 s on 16 vCPUs (AMD EPYC).", "Together these used 20 vCPU-minutes."]}}